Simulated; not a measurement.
{"formula": "TiAuGa2", "space_group": "P4/mmm", "property": "surface energy and work function", "of": {"face": "(1 1 1)", "termination": "TiAuGa2, with TiAuGa2 at 2.30 Å beneath it as cut"}, "method": {"name": "r²SCAN on a slab", "program": "dft", "known_error": "In our r²SCAN tests, work functions were 0.2 eV too low on average and up to 0.7 (37 faces of 16 crystals), and five elements' mean surface energies within 21% of measurement; compounds' are untested."}, "notes": ["The surface stress is rough: in our test on one face of a metal, it went from 0.8 to 1.9 N/m with the mesh and the thickness.", "The cut breaks 14.5 Au–Ga (2.80 Å), 14.5 Ti–Ga (2.80 Å), 7.2 Ga–Ga (2.88 Å) and 7.2 Ti–Au (2.88 Å) bonds per nm², for the two new faces together.", "The slab is bare and stoichiometric. A learned potential (PET-OMat) chose its cut and starting positions, from which r²SCAN relaxed it. A reconstruction may have been missed, and no other thickness was tried.", "The values leave out spin–orbit coupling."], "values": {"surface_energy_J_per_m2": 1.26, "work_function_eV": 4.43, "tensile_surface_stress_averaged_over_directions_N_per_m": 3.1, "outer_atoms_move_out_from_slab_middle_A": {"Au": 0.12, "Ga": 0.18, "Ti": -0.18}}, "structure": {"cell": {"a": 4.067, "c": 3.842}, "sites": [["Ti", "1a", 0, 0, 0], ["Au", "1c", 0.5, 0.5, 0], ["Ga", "2e", 0, 0.5, 0.5]], "relaxed_in": "r²SCAN", "starting_structure": "a calculated one from the Open Quantum Materials Database", "slab": {"atoms": 28, "thickness_A": 16.1, "surface_cell": {"a": 5.59, "b": 5.59, "gamma": 61.9}}}, "ground_state": {"method": "r²SCAN", "program": "dft", "energy_above_hull_meV_per_atom": 0, "magnetic_order": "none"}, "run_times": {"this_property": ["The learned potential PET-OMat, first guess at the structure, which DFT may not use (4 atoms): 13 s on 4 vCPUs (Intel Xeon).", "The learned potential PET-OMat, screening and relaxations of candidate slabs, 3 runs (at most 112 atoms): from 24 s (1 face) to 98 s (13 faces) on 16 vCPUs, summing to 2.5 min.", "r²SCAN relaxation in a fixed cell, 2 runs (cell with vacuum, 5 steps): 46 s (16 atoms, 90 k-points) and 2.9 min (28 atoms, 49 k-points) on 4 vCPUs.", "r²SCAN single point, 4 runs: from 16 s (4 atoms, 3,360 k-points) to 2.4 min (28 atoms, 100 k-points, cell with vacuum) on 4 vCPUs, summing to 5.0 min.", "r²SCAN relaxation in a fixed cell, 2 runs (cell with vacuum): 29 s (16 atoms, 81 k-points, 5 steps) and 51 s (32 atoms, 49 k-points, 6 steps) on 16 vCPUs (Intel Xeon).", "r²SCAN single point, 3 runs: from 17 s (4 atoms, 3,332 k-points) to 74 s (16 atoms, 196 k-points, cell with vacuum) on 4 vCPUs (Intel Xeon), summing to 1.9 min.", "r²SCAN single point (32 atoms, 100 k-points, cell with vacuum): 18 s on 16 vCPUs (AMD EPYC).", "Together these used 1.8 vCPU-hours.", "These runs were for 4 cuts of its faces together."]}}